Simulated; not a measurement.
{"formula": "Y2Br3", "space_group": "C2/m", "property": "effective masses", "method": {"name": "r²SCAN+rVV10 without spin–orbit coupling or phonons, as the bare bands' conductivity masses, averaged over each edge's carriers at 300 K", "program": "The DFT code and BoltzTraP2 26.3.1", "known_error": "We have no test on bands as narrow as its holes', whose masses depend strongly on the functional, and whose real carriers often hop as small polarons, while in our tests the electrons' masses of 12 semiconductors were 8% off HSE06's."}, "notes": ["A carrier's mass is the harmonic mean over directions.", "The distance to the next band is the least at one k-point, among the states within 0.1 eV of the edge.", "Coordinates of k are in the reciprocal axes of the conventional cell."], "caution": "Some of these results are doubtful; see the notes after them.", "values": {"electron_mass_mₑ": 1.8, "electron_masses_by_direction_mₑ": {"along b": 0.96, "along c": 1.6, "normal to the bc plane": 32}, "electron_density_of_states_mass_mₑ": 4.1, "effective_density_of_conduction_states_at_300_K_per_cm3": 2.1e+20, "conduction_bottom_at": "near k = (1, 0.42, 0)", "distance_to_the_next_conduction_band_eV": 0.01, "hole_mass_mₑ": 5.6, "hole_masses_by_direction_mₑ": {"along b": 3.6, "at 2° from a": 4.3, "at 2° from the normal to the ab plane": 42}, "hole_density_of_states_mass_mₑ": 8.8, "effective_density_of_valence_states_at_300_K_per_cm3": 6.5e+20, "valence_top_at": "near k = (0, 0.27, 0)", "distance_to_the_next_valence_band_eV": 0.22}, "structure": {"cell": {"a": 16.248, "b": 3.907, "c": 10.637, "beta": 119.17}, "sites": [["Y", "4i", 0.0822, 0, 0.4519], ["Y", "4i", 0.3657, 0, 0.2126], ["Br", "4i", 0.1589, 0, 0.0111], ["Br", "4i", 0.2731, 0, 0.3814], ["Br", "4i", 0.4527, 0, 0.7692]], "relaxed_in": "r²SCAN+rVV10", "starting_structure": "a calculated one from the Materials Project"}, "ground_state": {"method": "r²SCAN+rVV10", "program": "dft", "energy_above_hull_meV_per_atom": 0, "magnetic_order": "none"}, "notes_on_the_results": {"notes": ["HSE06 puts the valence top at Γ, so the holes' masses may differ from these.", "The remaining notes are on the crystal's structure and ground state.", "At its size, the gap in r²SCAN+rVV10 is typically 20 to 40% too narrow, by our tests, and can be under half the real one."]}, "run_times": {"this_property": ["r²SCAN+rVV10 single point with band energies, 6 runs (10 atoms, 81 k-points): from 6 s (bands at 95 k-points) to 17 s (bands at 320 k-points) on 16 vCPUs, summing to 61 s.", "r²SCAN+rVV10 single point with band energies (10 atoms, 81 k-points, bands at 2 k-points): 16 s on 4 vCPUs (Intel Xeon).", "BoltzTraP2, band interpolation and Boltzmann transport (10 atoms, 5 bands, 668 irreducible k-points): 38 s on 4 vCPUs (AMD EPYC).", "Together these used 20 vCPU-minutes."]}}